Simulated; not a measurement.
{"formula": "Sr3TiV2O9", "space_group": "C2", "property": "refractive index and optical absorption", "method": {"name": "r²SCAN+U by independent particles, moved to HSE06's gap, without excitons, local fields, phonons or spin–orbit coupling", "program": "dft", "known_error": "We have no test on magnets, and in our tests on 54 other crystals with direct gaps over 1.2 eV, it missed the refractive index measured below the gap by 3% on average."}, "notes": ["HSE06 can hold up moments and open a false gap in a compound that is really a metal, as many with one d electron or a mixed valence are.", "The onsets share the error of HSE06's gap. In our tests on seven magnetic oxides of Ti or V, HSE06's gap was 0.9 to 2.2 eV wider than the measured one.", "The remaining notes are on the crystal's structure and ground state.", "r²SCAN+U can choose the wrong magnetic order, or give one to a crystal that really has none.", "A U can give moments to a compound with one d electron that really has none, as it does the metal SrVO₃, and VO₂, whose ions really pair.", "With a U, an order of the d orbitals can distort a crystal far more than it really does."], "caution": "Some of these results are doubtful; see the notes after them.", "structure": {"cell": {"a": 9.55, "b": 5.457, "c": 6.714, "beta": 90.93}, "sites": [["Sr", "2a", 0, 0, 0], ["Sr", "4c", 0.1663, 0.5008, 0.3333], ["Ti", "2b", 0, 0.9963, 0.5], ["V", "4c", 0.1662, 0.5019, 0.8354], ["O", "2a", 0, 0.4944, 0], ["O", "4c", 0.0849, 0.7584, 0.6698], ["O", "4c", 0.088, 0.2653, 0.6681], ["O", "4c", 0.1639, 0.0075, 0.3325], ["O", "4c", 0.2491, 0.7303, 0.0007]], "relaxed_in": "r²SCAN+U (U = 1.4 eV on Ti and 1 eV on V)", "starting_structure": "a calculated one from the Alexandria database"}, "values": {"refractive_index_at_long_wavelengths": 2.34, "electronic_permittivity": 5.49, "refractive_index_at_589_nm": 2.54, "refractive_index_at_589_nm_by_polarisation": {"at 15° from a": 2.48, "along b": 2.55, "at 16° from c": 2.59}, "birefringence_at_long_wavelengths": 0.064, "birefringence_at_589_nm": 0.109, "abbe_number": null, "onset_of_direct_absorption_at_1_per_μm_eV": 2.79, "onset_above_band_gap_eV": 0.88, "onset_of_direct_absorption_at_10_per_μm_eV": 2.84, "direct_absorption_at_589_nm_per_μm": 0.1, "efficiency_of_an_ideal_solar_cell_0.5_μm_thick_by_direct_absorption_percent": 5.3}, "ground_state": {"method": "r²SCAN+U", "program": "dft", "energy_above_hull_meV_per_atom": 1, "magnetic_order": "antiferromagnetic"}, "notes_on_the_results": {"notes": ["Every transition is moved up by 1.40 eV, which makes the least direct gap 2.02 eV, as in HSE06. The band gap in HSE06 is 1.91 eV, and without phonons nothing is absorbed between the two.", "The transition across r²SCAN+U's least direct gap is forbidden or nearly so: its Kane energy 2|p|²/m is under 0.01 eV. The first transition at that point whose mean Kane energy is 1 eV or more lies 2.01 eV higher.", "Direct absorption that is under 1 per μm, but can still matter in a thick piece, begins at the least direct gap of 2.02 eV.", "The polarisations' onsets lie close together: their spread, from where one reaches 1 per μm to where all do, is 0.05 eV.", "Up to 9 eV, the mean ε₂, smoothed by 0.1 eV, has peaks of 7.1 at 2.9 eV, 2.5 at 3.6 eV and 7.1 at 6.2 eV.", "Light of 589 nm lies above the direct gap, so the index there is the real part of a complex one, which we haven't tested and which can change fast with the wavelength. The mean index rises by 0.2844 from 656 to 486 nm, for an Abbe number of 5.4, which doesn't count, since the crystal absorbs at or near those wavelengths.", "Sunlight (AM1.5G) offers 16.8 mA/cm² above the band gap of 1.91 eV, of which a film 500 nm thick on a mirror, with no reflection at its front, absorbs 3.7 by direct transitions. With only the radiative loss of a perfect absorber with that gap, a film's efficiency would be 5.3%. That is as uncertain as the absorption near the edge.", "The shift exceeds the gap that it corrects, so the strength of the absorption near the edge is uncertain. Where that absorption is strong, the index is uncertain too, even at long wavelengths. In a magnet one shift for all transitions is crude, and those within an ion's own shell, which colour many such crystals, are missing.", "The remaining notes are on the crystal's structure and ground state.", "The crystal's relaxation began in space group P-3m1 with 15 atoms in the primitive cell, and didn't keep that symmetry."]}, "run_times": {"this_property": ["HSE06 single point with band energies (30 atoms, 18 k-points, bands at 10 k-points, spin-polarised): 1.8 min on 16 vCPUs (AMD EPYC).", "r²SCAN+U single point with independent-particle optics (30 atoms, 120 k-points, 262 bands, k·p interpolation between the k-points, spin-polarised): 3.7 min on 16 vCPUs (AMD EPYC).", "r²SCAN+U single point with independent-particle optics (30 atoms, 120 k-points, 1 k-point for the optics, 98 empty bands, spin-polarised): 1.7 min on 16 vCPUs (AMD EPYC).", "Together these used 1.9 vCPU-hours."]}}